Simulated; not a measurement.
{"formula": "C5H6O2", "space_group": "P2_12_12_1", "property": "refractive index and optical absorption", "method": {"name": "r²SCAN+rVV10 by independent particles, moved to HSE06's gap, without excitons, local fields, phonons or spin–orbit coupling", "program": "dft", "known_error": "In our tests on three crystals of molecules or rare-gas atoms the refractive index was 6 to 9% too high, partly because their relaxed cells are denser than the measured ones."}, "notes": ["Local fields, which are strong in a molecule or a molecular ion, would lower the index most along its bonds, and can halve the birefringence, though they hardly changed a carbonate's.", "The onsets rest on HSE06's gap, which is too narrow in such crystals, and leave out excitons, which lower a real edge and so take back much of that error, or reverse it. In our two tests, that gap lay 0.3 and 0.4 eV above the measured edge of absorption.", "The remaining notes are on the crystal's structure and ground state.", "In a crystal of molecules, the gap in r²SCAN+rVV10 was typically 35 to 45% narrower than by G₀W₀ in our tests."], "structure": {"cell": {"a": 5.055, "b": 8.725, "c": 9.826}, "sites": [["C", "4a", 0.0047, 0.0688, 0.4936], ["C", "4a", 0.0082, 0.8903, 0.3208], ["C", "4a", 0.1291, 0.0184, 0.3668], ["C", "4a", 0.2166, 0.3434, 0.0901], ["C", "4a", 0.2153, 0.4596, 0.9731], ["H", "4a", 0.0646, 0.8292, 0.2293], ["H", "4a", 0.1134, 0.8179, 0.8647], ["H", "4a", 0.0994, 0.4769, 0.4632], ["H", "4a", 0.0976, 0.6537, 0.6473], ["H", "4a", 0.1749, 0.4076, 0.8739], ["H", "4a", 0.1938, 0.2253, 0.0546], ["O", "4a", 0.0773, 0.1817, 0.5587], ["O", "4a", 0.1689, 0.9069, 0.8091]], "relaxed_in": "r²SCAN+rVV10", "starting_structure": "a measured one from the Crystallography Open Database"}, "values": {"refractive_index_at_long_wavelengths": 1.74, "electronic_permittivity": 3.02, "refractive_index_at_589_nm": 1.79, "refractive_index_at_589_nm_by_polarisation": {"along a": 1.68, "along b": 1.91, "along c": 1.75}, "birefringence_at_long_wavelengths": 0.183, "birefringence_at_589_nm": 0.231, "abbe_number": 19, "onset_of_direct_absorption_at_1_per_μm_eV": 3.99, "onset_above_band_gap_eV": 0.16, "onset_of_direct_absorption_at_10_per_μm_eV": 4.32, "direct_absorption_at_589_nm_per_μm": 0, "efficiency_of_an_ideal_solar_cell_0.5_μm_thick_by_direct_absorption_percent": 0.0}, "ground_state": {"method": "r²SCAN+rVV10", "program": "dft", "energy_above_hull_meV_per_atom": 209, "magnetic_order": "none"}, "notes_on_the_results": {"notes": ["Every transition is moved up by 0.94 eV, which makes the least direct gap 3.85 eV, as in HSE06. The band gap in HSE06 is 3.82 eV, and without phonons nothing is absorbed between the two.", "The transition across r²SCAN+rVV10's least direct gap, at Γ, is forbidden or nearly so: its Kane energy 2|p|²/m is under 0.01 eV. The first transition at that point whose mean Kane energy is 1 eV or more lies 0.56 eV higher.", "Some polarisation reaches 1 per μm at 3.95 eV, and at 4.11 eV all of them do, a spread of 0.16 eV. By axis, it is first reached at 3.95 eV along a, 3.99 eV along b and 4.11 eV along c.", "Up to 11 eV, the mean ε₂, smoothed by 0.1 eV, has peaks of 8.1 at 4.5 eV and 2.7 at 7.2 eV.", "The remaining notes are on the crystal's structure and ground state.", "Its volume ends 9% smaller than in the measured structure from which it began. The calculation leaves out thermal and zero-point expansion."]}, "run_times": {"this_property": ["HSE06 single point with band energies (52 atoms, 45 k-points, bands at 8 k-points): 53 s on 16 vCPUs (Intel Xeon).", "r²SCAN+rVV10 single point with independent-particle optics (52 atoms, 54 k-points, 190 bands, k·p interpolation between the k-points): 52 s on 16 vCPUs (Intel Xeon).", "r²SCAN+rVV10 single point with independent-particle optics (52 atoms, 54 k-points, 1 k-point for the optics, 70 empty bands): 51 s on 16 vCPUs (Intel Xeon).", "Together these used 42 vCPU-minutes."]}}